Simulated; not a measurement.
{"material": "amorphous SiO₂/largely crystalline HfO₂ with an oxide layer of 50% In and 50% Li", "family": "dipole layers between amorphous silica and largely crystalline hafnia", "design": {"dopant": "Li", "codopant": "In", "share": 50}, "added_cations_1e14_per_cm2": {"In": 3.63, "Li": 3.63}, "method": "Learned potentials made this structure. NEP89 quenched the two films, and PET-MAD relaxed them, and then, with every mass set to 25 u, melted the middle of the stack at 5000 K, held it at 3200 K for 4.5 ps, cooled it to 1400 K in 9 ps and then to 100 K, and relaxed it. r²SCAN at 500 eV (PAW, Γ point, dipole correction) then relaxed it for up to 12 steps, towards 0.12 eV/Å. Atoms tagged 0 stayed where the potentials put them, and those tagged 2 moved as one body. The undoped stacks' and crystalline oxides' values were calculated beforehand in the DFT code, with the same PAW files. A threshold shift is the vacuum step of a blank, which is the same stack with a layer of HfO₂, less this stack's.", "check_against_measurements": "This method missed its check: for six elements, differences between mean shifts were 0.32 V off, where 0.25 was allowed and predicting no change gives 0.44. That supports a large change's direction, and not its size. The other quantities are unchecked. No measured shift was compared for In. No measured shift was compared for Li.", "limits": "There is no silicon channel, gate metal or fixed charge, and the layer was put at the interface by hand. The potentials have no explicit long-range electrostatics. PET-MAD's energies favour large dipoles more than r²SCAN's do, so it probably exaggerates differences between layers. The slab's free faces can set its gap. The melt's height is fixed by an assumed volume for each oxide, which the added thickness mostly repeats.", "note": "This is one small glass. Its step scatters from glass to glass by 0.6 to 1.2 V, depending on the layer, so only the mean of many is a prediction. A state's shares are as the DFT code divides it among the atoms, and another division would give other shares.", "zero_of_the_shifts": "The blank only adds HfO₂ to HfO₂, which should shift nothing, yet its vacuum step lies 0.26 ± 0.05 V from that of the stack with no layer, for an unknown cause. So the zero of these shifts is unsure by about that much, and those from the blank were mostly more negative than the measured ones.", "threshold_shift_of_all_cells_V": {"mean": -0.662, "standard_error": 0.074, "cells": 127, "mean_from_the_stack_with_no_layer": -0.394}, "r2SCAN": {"vacuum_step_hafnia_less_silica_eV": -1.562, "slab_gap_eV": 3.8, "highest_filled_state_shares": {"Si": 0.03, "O": 0.94, "Hf": 0.01, "In": 0.01, "Li": 0.0}, "lowest_empty_state_shares": {"Si": 0.05, "O": 0.55, "Hf": 0.12, "In": 0.27, "Li": 0.02}, "threshold_shift_V": 0.143, "largest_force_left_eV_per_angstrom": 0.085, "dopants": {"In": {"effective_coordination_number": 4.93, "oxygen_bond_angstrom": 2.14, "share_of_its_oxygens_on_Si": 0.68, "share_of_its_oxygens_on_Hf": 0.42}, "Li": {"effective_coordination_number": 3.15, "oxygen_bond_angstrom": 1.967, "share_of_its_oxygens_on_Si": 1.0, "share_of_its_oxygens_on_Hf": 0.0}}, "Si_O_Si_bridges": 39, "oxygens_on_one_Si": 18, "O_O_bonds": 0}, "structure_from_the_learned_potentials": {"cell_angstrom": [10.5, 10.5, 28.0], "elements": "Si O O Si Si Si Si O O Si Si O Si O O O O O O Si O O Si O O O O Si O Si O Si O O O O O O Si O O O Si O Si O Si Si O Si O Si Si O O Si O O O O O O O Si O Si O O O O O O O O O Hf Hf Hf O O O Hf O Hf O Hf O Hf Hf Hf O O O Hf O O Hf Hf O O Hf Hf O O O Hf O O Hf O O Hf O O O O O Hf Hf O O Hf O O Hf O O Hf Hf O O O O O O O O O O O Hf O O O In O O Li In O Li O In Li O Li O In O O", "tags": "0001100000110101011101100110010111110111010011111000110111100100101010101212122222122221221121121121212111221112112121221122122221112112112111221111111111111111", "positions_angstrom": [[0.76, 0.581, 5.978], [4.452, 4.374, 8.144], [8.65, 3.185, 6.867], [2.275, 3.539, 11.911], [10.19, 4.828, 10.524], [4.683, 7.5, 6.677], [5.706, 1.906, 6.07], [0.191, 9.733, 6.684], [2.17, 0.05, 5.325], [8.631, 1.666, 6.278], [5.991, 6.85, 10.497], [4.502, 7.546, 10.444], [9.533, 9.768, 7.827], [6.859, 7.546, 15.078], [4.379, 6.017, 6.064], [2.947, 0.923, 14.864], [1.183, 1.844, 6.903], [3.17, 10.17, 12.2], [8.892, 4.793, 11.504], [9.189, 2.047, 14.488], [5.341, 3.475, 5.806], [5.86, 10.1, 9.32], [6.21, 6.296, 14.28], [3.704, 10.429, 7.58], [3.813, 7.754, 8.033], [6.817, 8.117, 11.182], [0.166, 6.332, 10.311], [9.352, 4.511, 7.47], [2.787, 3.875, 6.167], [3.558, 10.227, 15.763], [4.206, 8.718, 5.687], [8.094, 4.358, 12.891], [10.251, 9.95, 9.267], [5.987, 5.044, 15.269], [0.055, 0.422, 11.836], [5.876, 10.308, 11.984], [7.197, 1.58, 5.527], [8.191, 10.247, 10.704], [3.214, 4.368, 9.242], [5.894, 5.394, 11.045], [8.646, 0.603, 7.52], [3.444, 3.963, 10.79], [1.56, 3.396, 7.114], [2.054, 3.38, 8.66], [3.216, 7.385, 9.466], [0.854, 4.035, 11.296], [0.923, 7.522, 11.128], [3.608, 1.091, 11.542], [1.955, 8.214, 10.038], [7.62, 7.162, 7.826], [9.89, 1.242, 5.284], [4.726, 0.668, 8.61], [6.664, 9.74, 10.723], [2.179, 1.918, 11.823], [8.622, 8.436, 7.823], [9.795, 9.973, 10.842], [6.983, 6.678, 9.2], [3.907, 1.181, 9.903], [7.524, 5.849, 13.327], [9.582, 4.357, 9.067], [0.354, 4.46, 6.835], [10.073, 8.439, 11.446], [4.675, 0.869, 5.35], [4.265, 4.461, 6.519], [9.05, 3.638, 13.985], [3.661, 10.243, 5.955], [2.673, 5.874, 9.3], [8.454, 5.859, 7.242], [1.744, 7.071, 12.405], [5.608, 1.663, 7.687], [2.756, 4.028, 13.366], [6.298, 7.531, 6.939], [2.31, 5.121, 18.561], [6.391, 1.73, 22.713], [1.907, 7.502, 17.834], [4.953, 1.729, 21.188], [6.637, 1.488, 16.519], [10.208, 5.224, 21.183], [6.065, 10.478, 20.901], [8.836, 5.223, 22.652], [3.539, 6.984, 20.708], [10.203, 1.728, 21.184], [2.481, 9.872, 16.968], [4.951, 8.73, 21.193], [3.537, 10.482, 20.705], [7.538, 10.477, 22.285], [8.798, 3.469, 20.7], [3.62, 6.9, 18.596], [7.541, 6.977, 22.286], [7.542, 3.474, 22.283], [5.566, 2.179, 14.934], [5.033, 6.914, 17.159], [3.58, 8.734, 22.665], [1.013, 5.388, 17.061], [1.942, 6.156, 15.553], [8.791, 6.979, 20.701], [3.552, 0.139, 18.628], [8.844, 10.358, 18.528], [1.139, 8.729, 22.712], [10.034, 5.311, 19.076], [2.288, 6.979, 22.29], [8.73, 3.717, 18.548], [6.074, 3.477, 20.892], [9.744, 1.802, 18.818], [4.218, 8.915, 15.1], [3.249, 3.328, 18.478], [0.825, 3.476, 20.892], [6.397, 5.225, 22.713], [0.455, 1.944, 16.9], [7.022, 3.25, 17.638], [1.38, 8.95, 14.677], [2.29, 3.477, 22.287], [7.676, 8.533, 17.849], [4.418, 8.788, 19.041], [0.818, 6.979, 20.899], [9.993, 8.709, 19.121], [0.816, 10.48, 20.899], [8.904, 7.052, 18.526], [2.286, 10.48, 22.289], [8.832, 8.729, 22.656], [10.302, 10.351, 17.026], [6.157, 8.723, 16.437], [3.581, 1.729, 22.662], [3.546, 3.475, 20.704], [5.889, 4.969, 17.266], [6.066, 6.98, 20.902], [1.145, 5.226, 22.713], [10.202, 8.73, 21.185], [4.957, 5.226, 21.189], [4.611, 2.081, 12.318], [7.594, 5.549, 18.267], [10.054, 6.975, 16.852], [8.788, 10.48, 20.699], [4.772, 5.12, 19.06], [4.584, 1.77, 19.098], [6.392, 8.728, 22.716], [2.052, 1.598, 18.366], [6.944, 10.255, 15.579], [1.139, 1.732, 22.714], [7.109, 0.606, 18.259], [0.818, 8.641, 16.564], [1.959, 3.364, 16.539], [3.585, 5.228, 22.658], [8.831, 1.724, 22.658], [6.417, 1.468, 13.143], [10.087, 3.805, 17.062], [0.284, 1.656, 14.754], [7.184, 4.224, 10.511], [2.882, 7.237, 14.121], [8.65, 1.907, 16.038], [4.63, 8.949, 12.469], [8.393, 1.111, 13.492], [1.4, 0.23, 13.366], [5.072, 4.013, 11.992], [4.45, 3.539, 16.919], [8.362, 7.456, 12.269], [4.732, 0.225, 16.855], [3.609, 3.008, 14.976], [4.853, 6.734, 13.496], [6.948, 3.388, 12.345]]}, "structure_after_r2SCAN": {"cell_angstrom": [10.5, 10.5, 28.0], "elements": "Si O O Si Si Si Si O O Si Si O Si O O O O O O Si O O Si O O O O Si O Si O Si O O O O O O Si O O O Si O Si O Si Si O Si O Si Si O O Si O O O O O O O Si O Si O O O O O O O O O Hf Hf Hf O O O Hf O Hf O Hf O Hf Hf Hf O O O Hf O O Hf Hf O O Hf Hf O O O Hf O O Hf O O Hf O O O O O Hf Hf O O Hf O O Hf O O Hf Hf O O O O O O O O O O O Hf O O O In O O Li In O Li O In Li O Li O In O O", "tags": "0001100000110101011101100110010111110111010011111000110111100100101010101212122222122221221121121121212111221112112121221122122221112112112111221111111111111111", "positions_angstrom": [[0.76, 0.581, 5.978], [4.452, 4.374, 8.144], [8.65, 3.185, 6.867], [2.214, 3.717, 11.836], [10.112, 4.972, 10.484], [4.683, 7.5, 6.677], [5.706, 1.906, 6.07], [0.191, 9.733, 6.684], [2.17, 0.05, 5.325], [8.631, 1.666, 6.278], [5.944, 6.927, 10.476], [4.457, 7.605, 10.411], [9.533, 9.768, 7.827], [6.746, 7.973, 14.863], [4.379, 6.017, 6.064], [2.816, 1.34, 14.676], [1.183, 1.844, 6.903], [3.096, 10.318, 12.174], [8.804, 5.053, 11.453], [9.071, 2.401, 14.412], [5.341, 3.475, 5.806], [5.814, 10.128, 9.354], [6.062, 6.709, 14.094], [3.704, 10.429, 7.58], [3.813, 7.754, 8.033], [6.799, 8.184, 11.143], [0.077, 6.474, 10.202], [9.352, 4.511, 7.47], [2.787, 3.875, 6.167], [3.392, 10.679, 15.626], [4.206, 8.718, 5.687], [7.951, 4.614, 12.81], [10.256, 10.0, 9.246], [5.707, 5.537, 15.134], [-0.025, 0.619, 11.726], [5.917, 10.377, 12.045], [7.197, 1.58, 5.527], [8.147, 10.336, 10.636], [3.187, 4.416, 9.2], [5.816, 5.482, 11.035], [8.646, 0.603, 7.52], [3.417, 4.057, 10.75], [1.56, 3.396, 7.114], [2.054, 3.38, 8.66], [3.176, 7.418, 9.445], [0.777, 4.185, 11.255], [0.852, 7.646, 11.034], [3.561, 1.211, 11.48], [1.921, 8.289, 9.965], [7.62, 7.162, 7.826], [9.89, 1.242, 5.284], [4.726, 0.668, 8.61], [6.634, 9.806, 10.748], [2.148, 2.089, 11.786], [8.622, 8.436, 7.823], [9.744, 10.097, 10.79], [6.975, 6.693, 9.205], [3.861, 1.24, 9.85], [7.365, 6.112, 13.228], [9.582, 4.357, 9.067], [0.354, 4.46, 6.835], [10.036, 8.582, 11.413], [4.675, 0.869, 5.35], [4.265, 4.461, 6.519], [8.926, 3.991, 13.944], [3.661, 10.243, 5.955], [2.611, 5.913, 9.247], [8.454, 5.859, 7.242], [1.617, 7.164, 12.331], [5.608, 1.663, 7.687], [2.668, 4.294, 13.251], [6.298, 7.531, 6.939], [2.116, 5.626, 18.401], [6.14, 2.253, 22.542], [1.757, 7.955, 17.542], [4.702, 2.252, 21.016], [6.4, 2.015, 16.396], [9.957, 5.747, 21.012], [5.814, 11.001, 20.73], [8.585, 5.746, 22.48], [3.288, 7.507, 20.537], [9.952, 2.251, 21.014], [2.267, 10.388, 16.805], [4.699, 9.253, 21.022], [3.286, 11.005, 20.534], [7.287, 11.0, 22.114], [8.546, 3.992, 20.529], [3.439, 7.414, 18.413], [7.29, 7.499, 22.115], [7.29, 3.996, 22.112], [5.424, 2.694, 14.782], [4.903, 7.45, 17.022], [3.329, 9.257, 22.494], [0.862, 5.862, 16.862], [1.924, 6.379, 15.365], [8.54, 7.502, 20.53], [3.343, 0.65, 18.468], [8.628, 10.859, 18.358], [0.888, 9.252, 22.542], [9.828, 5.824, 18.91], [2.037, 7.502, 22.119], [8.554, 4.233, 18.37], [5.823, 4.0, 20.721], [9.514, 2.302, 18.677], [4.049, 9.339, 15.011], [3.036, 3.824, 18.341], [0.574, 3.999, 20.721], [6.146, 5.748, 22.542], [0.286, 2.408, 16.804], [6.85, 3.752, 17.473], [1.211, 9.294, 14.544], [2.039, 3.999, 22.116], [7.559, 9.026, 17.564], [4.173, 9.295, 18.891], [0.566, 7.501, 20.728], [9.79, 9.212, 18.945], [0.564, 11.002, 20.728], [8.733, 7.547, 18.325], [2.035, 11.003, 22.118], [8.581, 9.251, 22.485], [10.11, 10.844, 16.898], [6.025, 9.179, 16.176], [3.33, 2.252, 22.491], [3.295, 3.998, 20.533], [5.696, 5.473, 17.121], [5.815, 7.502, 20.731], [0.893, 5.749, 22.542], [9.951, 9.252, 21.014], [4.706, 5.749, 21.018], [4.623, 2.161, 12.201], [7.415, 6.058, 18.063], [9.904, 7.442, 16.656], [8.536, 11.002, 20.528], [4.566, 5.645, 18.889], [4.383, 2.276, 18.938], [6.141, 9.251, 22.545], [1.832, 2.082, 18.292], [6.616, 10.792, 15.263], [0.888, 2.255, 22.543], [6.857, 0.998, 18.058], [0.601, 9.152, 16.412], [1.814, 3.785, 16.453], [3.334, 5.75, 22.487], [8.58, 2.246, 22.487], [6.363, 1.593, 13.18], [9.917, 4.276, 16.901], [0.167, 2.065, 14.71], [7.106, 4.33, 10.434], [2.734, 7.604, 13.979], [8.446, 2.285, 15.938], [4.634, 9.184, 12.662], [8.394, 1.409, 13.394], [1.301, 0.569, 13.252], [5.047, 4.04, 11.914], [4.3, 3.992, 16.819], [8.394, 7.525, 12.096], [4.515, 0.761, 16.708], [3.462, 3.436, 14.912], [4.738, 7.25, 13.319], [6.904, 3.54, 12.282]]}, "run_times": ["melt and quench of 2 cells with the learned potential PET-MAD, 64 runs (160 atoms): 4,083 to 8,524 s each on 4 vCPUs (AMD EPYC).", "r²SCAN relaxation, 127 runs (160 atoms): 105 to 904 s each on 16 vCPUs (AMD EPYC, Intel Xeon).", "HSE06 single point, 4 runs (160 atoms): 442 to 1,433 s each on 16 vCPUs (AMD EPYC, Intel Xeon)."]}